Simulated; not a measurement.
{"formula": "PbMgCdF6", "space_group": "P-31c", "property": "orbital make-up of the electronic states", "method": {"name": "r²SCAN, with Löwdin's projections of the states", "program": "our DFT code", "known_error": "In our tests on 61 crystals, our DFT code and VASP agreed within 0.05 eV on a centre and 1 point on a share nine times in ten, but another choice of orbitals often changes a share by 10 to 60% of itself, and typically moves a centre by 0.1 eV, or by 0.3 for an early metal's d and 0.7 for a metal's p."}, "notes": ["Our DFT code projects the states on free atoms' orbitals, made orthogonal by Löwdin's method, and our own script averages over energy, so counts and shares are approximate.", "A shell's centre is the mean energy of the middle 80% of its filled states, over all its element's atoms, and its marks are the means around their 10% and 90% points. Its count includes its share of the bonds, so a formally empty shell has one too.", "What a shell has below the lowest energy that is counted, as in the 2s bands of N, O and F, is left out, so its count can be short.", "In our tests against measurement (in arXiv:1505.05245 and arXiv:2007.11150), r²SCAN put the d states of Zn and Cd 1.6 to 3.2 eV too high.", "Energies are from the valence-band top, and states are counted down to −12 eV, or −17 for Pb 6s and Cd 4d. A shell may have gaps between its marks, so its centre is a mean and needn't be a level. Weight in a distant band can pull a mark far out, and the centre too.", "The shares of the highest filled and the lowest empty state are means over any states that are degenerate with them. Those within 0.3 eV can differ, since a flatter band nearby can outweigh that state.", "These states are calculated without spin–orbit coupling, which would split Pb 6p.", "The remaining notes are on the crystal's structure and ground state.", "Without spin–orbit coupling, the gap in r²SCAN of a halide of Tl or Pb is typically about 10% too narrow.", "With spin–orbit coupling a gap in r²SCAN is usually too narrow, so it needn't be nearer the real one than the gap without."], "caution": "Some of these results are doubtful; see the notes after them.", "values": {"filled_shells": {"Pb 6s": {"electrons_per_atom": 1.9, "centre_eV": -4.24, "lower_mark_eV": -6.6, "upper_mark_eV": -0.3}, "Pb 6p": {"electrons_per_atom": 0.6, "centre_eV": -3.25, "lower_mark_eV": -4.6, "upper_mark_eV": -2.2}, "Cd 4d": {"electrons_per_atom": 9.9, "centre_eV": -5.66, "lower_mark_eV": -6.2, "upper_mark_eV": -3.0}, "F 2p": {"electrons_per_atom": 5.7, "centre_eV": -2.65, "lower_mark_eV": -4.5, "upper_mark_eV": -1.4}}, "shares_within_0.3_eV_of_the_valence_band_top_percent": {"F 2p": 64, "Pb 6s": 31, "Cd 4d": 3, "the rest": 2}, "shares_within_0.3_eV_of_the_conduction_band_bottom_percent": {"Pb 6p": 45, "F 2p": 10, "the rest": 45}, "shares_of_the_highest_filled_state_percent": {"F 2p": 65, "Pb 6s": 31, "Cd 4d": 3, "the rest": 1}, "shares_of_the_lowest_empty_state_percent": {"Pb 6p": 47, "F 2p": 9, "the rest": 44}}, "structure": {"cell": {"a": 5.595, "c": 10.156}, "sites": [["Pb", "2b", 0, 0, 0], ["Mg", "2c", "1/3", "2/3", 0.25], ["Cd", "2d", "2/3", "1/3", 0.25], ["F", "12i", 0.0317, 0.3758, 0.1411]], "relaxed_in": "r²SCAN", "starting_structure": "a calculated one from the Alexandria database"}, "ground_state": {"method": "r²SCAN", "program": "our DFT code", "energy_above_hull_meV_per_atom": 51, "magnetic_order": "none"}, "notes_on_the_results": {"notes": ["The rest of the states lies in shells that aren't named, such as most elements' outer s, or in no orbital, as between the atoms. At the conduction-band bottom it is so large that the named shells are a poor description. Most metals' empty p shells aren't projected on, so their neighbours' counts and shares take in part of that weight."]}, "run_times": {"this_property": ["Our DFT code, r²SCAN single point with density of states (18 atoms, 75 k-points, 864-point k-mesh for the density of states): 28 s on 16 vCPUs (Intel Xeon)."]}}